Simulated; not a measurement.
{"formula": "Li2Se", "space_group": "Fm-3m", "property": "surface energy and band edges", "of": {"face": "(3 3 1)", "termination": "Li, with Se at 0.34 Å beneath it as cut"}, "method": {"name": "r²SCAN on a slab, with HSE06 for the band edges that are marked so", "program": "dft", "known_error": "In our tests on ten faces, ionisation energies were on average 0.4 eV off in HSE06 and 0.8 in r²SCAN, and up to 1.1 and 1.7 too low (MgO), and seven faces' affinities 0.3 and 0.4 eV off on average, and up to 0.9 and 1.2; the surface energy is untested."}, "notes": ["The cut breaks 15.4 Li–Se (2.59 Å) bonds per nm², for the two new faces together.", "The slab is bare and stoichiometric. A learned potential (PET-OMat) chose its cut and starting positions, from which r²SCAN relaxed it, with its middle held. A reconstruction may have been missed.", "The remaining notes are on the crystal's structure and ground state.", "The gap in r²SCAN is typically 20 to 30% too narrow, by our tests."], "caution": "The crystal's structure or ground state is in some doubt; see the notes after the results.", "values": {"surface_energy_J_per_m2": 0.45, "ionisation_energy_eV": 5.29, "electron_affinity_eV": 1.82, "ionisation_energy_hse06_eV": 5.6, "electron_affinity_hse06_eV": 1.78, "gap_at_face_eV": 3.48, "tensile_surface_stress_averaged_over_directions_N_per_m": 0.1, "outer_atoms_move_out_from_slab_middle_A": {"Li": -0.11}}, "structure": {"cell": {"a": 5.985}, "sites": [["Li", "8c", 0.25, 0.25, 0.25], ["Se", "4a", 0, 0, 0]], "relaxed_in": "r²SCAN", "starting_structure": "a measured one from the Crystallography Open Database", "slab": {"atoms": 42, "thickness_A": 19.2, "surface_cell": {"a": 4.23, "b": 9.46, "gamma": 77.1}}}, "ground_state": {"method": "r²SCAN", "program": "dft", "energy_above_hull_meV_per_atom": 0, "magnetic_order": "none"}, "notes_on_the_results": {"notes": ["The remaining notes are on the crystal's structure and ground state.", "Learned potentials relaxed some other structures of this formula and put them higher, and DFT didn't calculate them, so one may still be lower."]}, "run_times": {"this_property": ["The learned potential PET-OMat, first guess at the structure, which DFT may not use (3 atoms): 8 s on 4 vCPUs (AMD EPYC).", "The learned potential PET-OMat, screening and relaxations of candidate slabs, 3 runs (at most 128 atoms): from 22 s (1 face) to 49 s (7 faces) on 16 vCPUs, summing to 1.9 min.", "r²SCAN relaxation in a fixed cell, 3 runs (cell with vacuum, 3 steps): from 7 s (15 atoms, 16 k-points) to 13 s (21 atoms, 12 k-points) on 4 vCPUs (AMD EPYC), summing to 29 s.", "r²SCAN relaxation in a fixed cell, 5 runs (cell with vacuum, 3 steps): from 11 s (30 atoms, 12 k-points) to 25 s (60 atoms, 8 k-points) on 16 vCPUs (AMD EPYC), summing to 82 s.", "r²SCAN single point, 12 runs: from 4 s (3 atoms, 175 k-points) to 24 s (30 atoms, 20 k-points, cell with vacuum) on 4 vCPUs (AMD EPYC), summing to 2.0 min.", "r²SCAN single point, 4 runs (cell with vacuum): from 9 s (30 atoms, 15 k-points) to 17 s (60 atoms, 10 k-points) on 16 vCPUs, summing to 52 s.", "r²SCAN single point with band energies, 4 runs (cell with vacuum): from 8 s (21 atoms, 25 k-points, bands at 16 k-points) to 51 s (60 atoms, 10 k-points, bands at 21 k-points) on 16 vCPUs (AMD EPYC), summing to 1.9 min.", "r²SCAN single point with band energies (3 atoms, 5×5×5 k-mesh, bands at 1 k-point): 3 s on 4 vCPUs (AMD EPYC).", "HSE06 single point with band energies (3 atoms, 5×5×5 k-mesh, bands at 2 k-points): 6 s on 16 vCPUs (AMD EPYC).", "HSE06 single point, 4 runs (cell with vacuum): from 11 s (21 atoms, 9 k-points) to 69 s (42 atoms, 6 k-points) on 16 vCPUs (AMD EPYC), summing to 2.2 min.", "Together these used 2.4 vCPU-hours.", "These runs were for 4 cuts of its faces together."]}}